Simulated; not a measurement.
{"material": "amorphous C₄₇Si₄₆H₇ at 2.418 g/cm³", "nominal_atomic_percent": {"C": 47.0, "H": 7.0, "Si": 46.0}, "how_its_cells_were_made": "Learned potentials (NEPs) cooled 6 melts of about 105 atoms (starting temperature 3400 to 3900 K) at 7.7 to 140 K/ps, at the stated density. Of several coolings of each, the amorphous one of lowest energy was annealed by the learned potential PET-MAD. The amorphous ones were 6 from the NEP fitted to PBEsol. VASP, in r²SCAN+rVV10 without spin, then relaxed each glass's atoms at 0 K. Springs hindered gas molecules from forming while it was hot. The density is an input. So fast a quench leaves far more dangling bonds than a real film has, and the composition may really crystallise or unmix.", "cell": "Number 5 of 6. One cell's values scatter about the glass's.", "atoms_in_the_cell": {"C": 50, "H": 8, "Si": 49}, "structure": {"method": "A learned potential's quench, last relaxed in r²SCAN+rVV10 by our DFT code.", "cubic_cell_side_angstrom": 11.088, "positions_angstrom": {"C": [[6.11, 11.08, 10.42], [1.8, 1.26, 7.18], [6.76, 4.19, 10.18], [7.47, 1.85, 8.16], [0.38, 1.01, 9.5], [4.28, 1.98, 10.7], [3.24, 6.52, 8.45], [4.24, 5.11, 0.07], [6.9, 2.45, 1.53], [2.12, 1.2, 1.91], [8.21, 11.02, 2.67], [1.31, 3.14, 4.66], [6.52, 6.99, 8.87], [0.93, 4.31, 7.63], [6.68, 10.34, 5.33], [11.08, 0.54, 3.9], [9.11, 0.26, 10.37], [2.6, 5.85, 5.42], [8.56, 4.64, 7.12], [9.78, 3.42, 9.4], [0.45, 7.3, 6.91], [10.54, 9.96, 7.22], [3.2, 0.68, 4.53], [10.08, 2.14, 1.36], [4.37, 10.96, 7.73], [0.64, 8.78, 9.9], [8.28, 7.87, 6.16], [10.33, 7.27, 1.22], [5.2, 10.65, 1.93], [2.03, 9.26, 2.56], [8.2, 10.89, 5.57], [1.07, 2.11, 10.09], [9.37, 7.47, 9.02], [10.31, 8.85, 4.05], [9.22, 3.1, 3.79], [7.44, 9.88, 8.2], [2.99, 10.72, 10.8], [7.09, 6.07, 1.16], [1.98, 9.68, 5.7], [3.38, 7.74, 0.33], [4.34, 6.69, 2.99], [7.0, 8.28, 3.45], [4.99, 7.9, 0.39], [0.92, 5.62, 10.55], [3.44, 3.78, 3.11], [5.17, 7.44, 6.06], [10.12, 2.0, 6.55], [1.82, 5.87, 2.4], [10.7, 10.33, 1.21], [7.78, 8.91, 0.32]], "H": [[4.15, 0.32, 4.1], [6.8, 4.3, 4.79], [4.48, 3.83, 8.75], [9.02, 6.29, 3.89], [2.27, 1.4, 8.16], [10.7, 6.63, 6.68], [6.39, 1.98, 7.96], [3.34, 3.36, 6.58]], "Si": [[1.89, 6.05, 7.14], [9.48, 10.61, 4.07], [10.86, 8.43, 8.25], [5.97, 6.14, 10.64], [8.36, 1.82, 2.44], [2.92, 6.18, 10.29], [7.97, 3.62, 8.83], [0.21, 0.86, 2.05], [8.72, 9.64, 6.85], [6.6, 8.32, 5.36], [9.92, 1.98, 10.57], [1.89, 3.03, 6.51], [10.75, 2.24, 4.69], [10.78, 7.17, 10.41], [0.3, 5.61, 1.37], [3.21, 10.61, 1.67], [0.08, 8.86, 2.25], [4.06, 6.69, 4.88], [8.43, 7.34, 1.09], [1.78, 10.53, 4.13], [8.04, 3.66, 5.32], [2.37, 9.05, 10.54], [10.19, 3.68, 7.48], [4.89, 7.06, 7.84], [0.04, 0.72, 7.53], [5.92, 10.39, 7.09], [6.57, 10.22, 3.32], [10.91, 10.46, 10.44], [5.92, 9.54, 0.43], [2.97, 0.04, 6.38], [7.57, 0.31, 9.29], [7.7, 8.41, 9.43], [4.92, 3.66, 10.17], [2.53, 1.49, 0.1], [3.69, 5.11, 1.94], [2.79, 7.52, 2.22], [9.76, 3.89, 2.0], [8.25, 6.52, 7.63], [2.64, 2.19, 3.55], [8.83, 7.71, 4.33], [8.27, 1.58, 6.41], [0.41, 8.86, 5.82], [0.53, 4.03, 9.5], [7.46, 4.12, 0.88], [5.9, 7.26, 2.17], [4.43, 0.31, 9.62], [5.7, 1.21, 0.79], [8.82, 10.43, 0.93], [2.1, 4.78, 4.02]]}}, "density": {"method": "It's an input.", "g_per_cm3": 2.42}, "pressure": {"method": "The static pressure at that density, in r²SCAN+rVV10 by our DFT code.", "known_error": "It was within 1.5 GPa of VASP's in 19 films. It depends on the quench, and isn't a prediction of a deposited film's stress.", "caution": "Some of these results are doubtful; see the notes after them.", "gpa": -12.1, "notes_on_the_results": {"caution": ["At this density the quenched network is strongly stretched, so the values below aren't those of a film that is free of stress."]}}, "thermal_conductivity": {"method": "Calculated by the harmonic theory of Allen and Feldman, in r²SCAN+rVV10 without spin, by our plane-wave PAW DFT code. That relaxed the cell's atoms again at its volume, to 0.003 eV/Å, and found its force constants by perturbation theory, at 500 eV and the k-point (¼, ¼, ¼). They were interpolated to 4×4×4 wavevectors. The long-ranged forces of the Born charges are left out in this cell, where the filled and empty levels at that k-point, which may be a defect's, lie within 0.5 eV, and the levels there are smeared by 0.05 eV. A mode's diffusivity sums its couplings to the others by the heat flux, and we gave that sum's delta function a Gaussian's standard deviation of 1.6 meV, which is four spacings of the lower half of the modes. The modes have Bose–Einstein statistics, and the structure is frozen at every temperature. Anharmonicity, the long free paths of sound waves, any electrons' heat and a film's interfaces are left out.", "known_error": "It failed its check, and can read far too low. For 17 films of silicon nitride, silicon and carbon at room temperature, it gave a median 0.7 of the measured value, and 0.4 to 1.0 for eight in ten. It told them apart no better than one constant does. Hydrogenated silicon came out at a third of the measured value, and a bulk diamond-like carbon at under a tenth. Three carbon films read 0.8 to 1.5 at room temperature, and 0.4 to 0.9 at 100 K.", "cautions": ["Some of these results are doubtful; see the notes after them."], "at_300_k_w_per_m_k": 1.12, "along_x_y_and_z_at_300_k_w_per_m_k": [1.03, 1.05, 1.27], "by_temperature_w_per_m_k": {"100 K": 0.474, "150 K": 0.735, "200 K": 0.915, "250 K": 1.04, "300 K": 1.12, "400 K": 1.22, "500 K": 1.27, "600 K": 1.31}, "notes_on_the_results": {"cautions": ["In this cell, halving or doubling the Gaussian changes the value at 300 K by 10%.", "In this cell, halving or doubling the Gaussian changes the value at 100 K by 23%."]}}, "run_times": ["r²SCAN+rVV10 relaxation, perturbation theory and Allen–Feldman sums in our DFT code (107 atoms): 492 s on 16 vCPUs (AMD EPYC)."]}